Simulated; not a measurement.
{"formula": "Y2NiCoO6", "space_group": "R-3", "property": "magnetic ground state among collinear orders", "method": {"name": "r²SCAN+U (U = 2.4 eV on Ni and 2.3 eV on Co)", "program": "dft", "known_error": "On oxides and halides with a U in our tests, it told rightly whether a magnet has a net moment or is an antiferromagnet in 158 of 184, missed measured ordered moments by 0.3 μB on average, and gave an order to 10 of 11 that really have none. Its competing phases and elements may have used any of our builds. Put on one zero, their energies agreed within 0.13 meV per atom in nine of ten, but about one magnetic run in fifty ended in another state."}, "notes": ["The moments are spins alone, and a site's is that within a sphere whose radius is about 0.4 of its atom's shortest bond.", "In our tests on oxides, the gap in r²SCAN with a U missed measured ones by 0.5 eV on average, and was about as often too wide as too narrow."], "caution": "Some of these results are doubtful; see the notes after them.", "structure": {"cell": {"a": 5.409, "c": 12.546}, "sites": [["Y", "6c", 0, 0, 0.2544], ["Ni", "3a", 0, 0, 0], ["Co", "3b", 0, 0, 0.5], ["O", "18f", 0.0165, 0.4194, 0.2505]], "relaxed_in": "r²SCAN+U (U = 2.4 eV on Ni and 2.3 eV on Co)", "starting_structure": "a calculated one from the Alexandria database"}, "values": {"magnetic_order": "ferromagnetic", "kind_of_order_is_decided_in_this_method": true, "net_moment_μB_per_formula_unit": 3.0, "magnetisation_T": 0.33, "site_moments_μB": {"Ni": 1.55, "Co": 1.33}, "list_of_orders": [{"order": "parallel spins", "energy_meV_per_magnetic_atom": 0}, {"order": "spins opposed in 1/6 of the Co–Ni pairs at 3.76 Å, 1/3 of the Ni–Ni pairs at 5.22 Å and 1/3 of the Co–Co pairs at 5.22 Å", "energy_meV_per_magnetic_atom": 18.9}, {"order": "spins opposed in 1/3 of the Co–Ni pairs at 3.76 Å, 2/3 of the Ni–Ni pairs at 5.22 Å and 2/3 of the Co–Co pairs at 5.22 Å", "energy_meV_per_magnetic_atom": 42}, {"order": "Co opposed to Ni (spins opposed in all of the Co–Ni pairs at 3.76 Å, none of the Ni–Ni pairs at 5.22 Å and none of the Co–Co pairs at 5.22 Å) (0.7 μB on Co)", "energy_meV_per_magnetic_atom": 103}]}, "ground_state": {"method": "r²SCAN+U", "program": "dft", "energy_above_hull_meV_per_atom": 49}, "notes_on_the_results": {"notes": ["By their coarse meshes of k-points, the list's energies can be several meV off.", "The crystal's relaxation began in space group P-1 with 10 atoms in the primitive cell, and ended within 0.03 Å of the higher symmetry of space group R-3.", "The crystal lies 49 meV per atom above another structure of this formula, one built by analogy with a form of Sm₂NiCoO₆, in space group P2_1/c.", "The pairs that O bridges at over 140° are Co–O–Ni at 3.76 Å (151°).", "This is the lowest state found from 14 collinear starts. The list's distances and energies, per Ni or Co atom, are from rougher runs with fewer k-points, on the structure relaxed from parallel spins. With the two compared states relaxed and with the full k-points, the best other state of short period (spins opposed in 1/3 of the Co–Ni pairs at 3.76 Å, 2/3 of Ni–Ni at 5.22 Å and 2/3 of Co–Co at 5.22 Å) lies 32 meV per Ni or Co atom higher. An order that turns over less often, as with two layers up and two down, or unevenly, as with one spin in four, lies closer to parallel spins, at +18.5 meV per Ni or Co atom with the full k-points, but isn't counted as the best other state. The list leaves out further states, from +56 up.", "The electrons with a U may settle in several states, and this is the lowest that a search found in this cell. A run that starts from free atoms' orbitals, with high parallel spins, ends instead in a metal with moments of 2.6 μB. That lies 78 meV per atom above the lowest state that a search of the orbitals finds, with both on a starting guess that a learned potential had relaxed and DFT hadn't."]}}